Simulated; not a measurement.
{"formula": "Mg2FeCoGe2", "space_group": "Ibam", "property": "orbital make-up of the electronic states", "method": {"name": "r²SCAN, with Löwdin's projections of the states", "program": "our DFT code", "known_error": "In our tests on 61 crystals, our DFT code and VASP agreed within 0.05 eV on a centre and 1 point on a share nine times in ten, but another choice of orbitals often changes a share by 10 to 60% of itself, and typically moves a centre by 0.1 eV, or by 0.3 for an early metal's d and 0.7 for a metal's p."}, "notes": ["Our DFT code projects the states on free atoms' orbitals, made orthogonal by Löwdin's method, and our own script averages over energy, so counts and shares are approximate.", "A shell's centre is the mean energy of the middle 80% of its filled states, over all its element's atoms, and its marks are the means around their 10% and 90% points. Its count includes its share of the bonds, so a formally empty shell has one too.", "Energies are from the Fermi level, and states are counted down to −12 eV, or −17 for Ge 4s and Ge 4p. A shell may have gaps between its marks, so its centre is a mean and needn't be a level. Weight in a distant band can pull a mark far out, and the centre too.", "Densities of states are of both spins, and are converged to about 5%, except beside narrow peaks and in dips. Those at the Fermi level are averaged over about 0.1 eV, so beside a steep edge they take in its tail.", "The rest of the states lies in shells that aren't named, such as most elements' outer s, or in no orbital, as between the atoms. Most metals' empty p shells aren't projected on, so their neighbours' counts and shares take in part of that weight.", "The remaining notes are on the crystal's structure and ground state.", "r²SCAN puts the magnetic metals Cr, Fe and Co too low in energy beside many of their compounds, so one that has been made can seem unstable, most of all where that element is among its competing phases.", "r²SCAN can give a metal moments that are too large, or that the real one lacks, and can choose the wrong order."], "values": {"filled_shells": {"Fe 3d": {"electrons_per_atom": 6.8, "centre_eV": -2.67, "lower_mark_eV": -4.5, "upper_mark_eV": -0.7}, "Co 3d": {"electrons_per_atom": 7.9, "centre_eV": -2.24, "lower_mark_eV": -4.0, "upper_mark_eV": -0.7}, "Ge 4s": {"electrons_per_atom": 1.6, "centre_eV": -9.14, "lower_mark_eV": -10.5, "upper_mark_eV": -4.4}, "Ge 4p": {"electrons_per_atom": 3.8, "centre_eV": -3.26, "lower_mark_eV": -5.5, "upper_mark_eV": -0.9}}, "states_at_the_fermi_level_per_eV_per_atom": 0.26, "mean_states_per_eV_per_atom_in_ranges_from_the_fermi_level": {"−1.5 to 0 eV": 0.68, "−0.3 to 0 eV": 0.37, "0 to 0.3 eV": 0.27, "0 to 1.5 eV": 0.55}, "shares_at_the_fermi_level_percent": {"Co 3d": 34, "Ge 4p": 27, "Fe 3d": 22, "Ge 4s": 2, "the rest": 15}, "states_at_the_fermi_level_per_eV_per_atom_of_its_element": {"Fe 3d": 0.33, "Co 3d": 0.52, "Ge 4s": 0.019, "Ge 4p": 0.21}}, "structure": {"cell": {"a": 5.611, "b": 12.496, "c": 5.466}, "sites": [["Mg", "8j", 0.247, 0.3376, 0], ["Fe", "4a", 0, 0, 0.25], ["Co", "4b", 0.5, 0, 0.25], ["Ge", "8j", 0.2524, 0.1167, 0]], "relaxed_in": "r²SCAN", "starting_structure": "a calculated one from the Alexandria database"}, "ground_state": {"method": "r²SCAN", "program": "our DFT code", "energy_above_hull_meV_per_atom": 80, "magnetic_order": "ferrimagnetic"}, "notes_on_the_results": {"notes": ["Within 1.5 eV of the Fermi level the density of states, per eV and atom and averaged over about 0.1 eV, is highest (1.02) at −1.20 eV. Within 1.5 eV of the Fermi level it is lowest (0.24) at +0.10 eV."]}, "run_times": {"this_property": ["Our DFT code, r²SCAN single point with density of states (12 atoms, 7×7×7 k-mesh, 13×13×13 k-mesh for the density of states, spin-polarised): 89 s on 16 vCPUs (AMD EPYC)."]}}